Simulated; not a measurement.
{"formula": "Pt2Ge5", "space_group": "C2/c", "property": "Bader charges", "method": {"name": "r²SCAN, with Bader's analysis of the density", "program": "our DFT code", "known_error": "In our tests on over 100 crystals, our DFT code's and VASP's mean charges of an element differed by 0.01 e in the median, and by about 0.3 e at most, in perchlorates, where our DFT code's match a calculation with all the electrons."}, "notes": ["Sites are numbered by element in the order of the structure's list, and are given only where an element's atoms differ by 0.05 e or more.", "A Bader charge is not an oxidation state: in a salt it's usually smaller, and in an alloy it also counts how the atoms share the space.", "Our own script averages the atoms' charges, and gives any maximum of the density on a bond between two like atoms of a non-metal or metalloid to those atoms.", "Electrons between the atoms, as in an electride, count as an atom's unless the density has a maximum there.", "The values leave out spin–orbit coupling."], "structure": {"cell": {"a": 13.409, "b": 6.274, "c": 6.225, "beta": 108.28}, "sites": [["Pt", "8f", 0.1177, 0.2447, 0.1069], ["Ge", "4e", 0, 0.9496, 0.25], ["Ge", "8f", 0.0876, 0.3796, 0.4685], ["Ge", "8f", 0.1961, 0.1247, 0.7708]], "relaxed_in": "r²SCAN", "starting_structure": "a calculated one from the Alexandria database"}, "values": {"mean_charges_e": {"Pt": -0.97, "Ge": 0.39}, "charges_of_unlike_sites_e": {"Ge1": 0.45, "Ge2": 0.39, "Ge3": 0.36}, "mean_basin_volumes_Å3": {"Pt": 21.3, "Ge": 16.3}}, "ground_state": {"method": "r²SCAN", "program": "our DFT code", "energy_above_hull_meV_per_atom": 113, "magnetic_order": "none"}, "run_times": {"this_property": ["Our DFT code, r²SCAN single point with Bader charges (14 atoms, 384 k-points): 22 s on 16 vCPUs (AMD EPYC)."]}}